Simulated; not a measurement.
{"formula": "DyIrSi", "space_group": "Pnma", "property": "phonon spectrum", "method": {"name": "harmonic phonons by finite displacements in r²SCAN", "program": "Our DFT code for the forces and phonopy 4.13 for the interpolation, with our own scripts for the force constants and sums", "known_error": "In our tests on crystals that r²SCAN makes metals without moments, the entropy at 298 K was typically 2% from the measured one and at worst 13% too low (13 crystals), the highest optical frequency at Γ, without any longitudinal shift, typically 4% and at worst 14% (14), and the zone's boundary wasn't tested."}, "notes": ["The force constants are from frozen waves at 10 distinct wavevectors, on a superlattice that is at least 14 Å across.", "The electrons are smeared by 0.15 eV, which weakens any anomaly that comes from the Fermi surface.", "The sums over the modes are given whether or not the crystal survives to each temperature, and leave out anharmonicity, thermal expansion and the electrons' part.", "The sums also lack the part of the 4f electrons that are held in the core.", "The k-points can move a metal's low modes far: in our tests a denser mesh raised one by half in one metal, and made a large imaginary one real in another.", "An instability that the Fermi surface causes between the calculated wavevectors could be missed, as could a weak one to a uniform strain.", "The Debye temperature is that of a Debye spectrum with the same mean frequency, and can lie far from the usual one, which rests on the sound waves.", "The dispersion's lines are in the reciprocal axes of the conventional cell, and run from Γ up to the wave that doubles the primitive cell. A point with * is interpolated, which is least sure for the lowest branches, and can make a real mode imaginary.", "Wavevectors q are in the reciprocal axes of the conventional cell.", "Our tests of these vibrations against measurement had no crystal with a partly filled 4f shell in the core.", "The values leave out spin–orbit coupling.", "The remaining notes are on the crystal's structure and ground state.", "Dy is calculated as trivalent, with its 4f electrons held in the core, so their moment and levels are left out. Its PAW file is pslibrary's, regenerated with an added f projector that was set by agreement with VASP.", "The ground state's values with spin–orbit coupling are our DFT code's without it, plus the changes that VASP finds in r²SCAN, since our DFT code can't add it with our PAW files that hold 4f electrons in the core."], "structure": {"cell": {"a": 6.856, "b": 4.228, "c": 7.361}, "sites": [["Dy", "4c", -0.0013, 0.25, 0.1869], ["Ir", "4c", 0.1553, 0.25, 0.5675], ["Si", "4c", 0.2999, 0.25, 0.8907]], "relaxed_in": "r²SCAN", "starting_structure": "a measured one from the Crystallography Open Database"}, "values": {"has_imaginary_modes": false, "highest_frequency_cm-1": 370, "optical_frequencies_at_gamma_cm-1": [85, 92, 96, 96, 98, 100, 102, 107, 109, 110, 110, 111, 120, 121, 123, 128, 134, 136, 136, 147, 151, 254, 259, 296, 310, 312, 325, 326, 327, 333, 343, 345, 363], "frequencies_at_zone_boundary_cm-1": {"q = (0, 1/2, 0)": [49, 49, 88, 88, 90, 90, 98, 98, 101, 101, 114, 114, 116, 116, 120, 120, 123, 123, 128, 128, 136, 136, 143, 143, 266, 266, 274, 274, 325, 325, 339, 339, 352, 352, 369, 369], "q = (1/2, 0, 1/2)": [57, 57, 73, 73, 80, 80, 86, 86, 97, 97, 105, 105, 114, 114, 117, 117, 119, 119, 131, 131, 135, 135, 141, 141, 276, 276, 282, 282, 311, 311, 326, 326, 337, 337, 346, 346], "q = (0, 0, 1/2)": [58, 58, 64, 64, 83, 83, 94, 94, 97, 97, 103, 103, 111, 111, 115, 115, 124, 124, 128, 128, 133, 133, 151, 151, 278, 278, 281, 281, 315, 315, 324, 324, 339, 339, 354, 354], "q = (1/2, 0, 0)": [59, 59, 59, 59, 83, 83, 98, 98, 99, 99, 106, 106, 116, 116, 117, 117, 119, 119, 128, 128, 138, 138, 141, 141, 256, 256, 302, 302, 316, 316, 327, 327, 338, 338, 349, 349], "q = (0, 1/2, 1/2)": [73, 73, 79, 79, 87, 87, 93, 93, 106, 106, 109, 109, 116, 116, 122, 122, 126, 126, 130, 130, 138, 138, 142, 142, 264, 264, 271, 271, 323, 323, 340, 340, 357, 357, 364, 364], "q = (1/2, 1/2, 1/2)": [82, 82, 82, 82, 92, 92, 92, 92, 109, 109, 109, 109, 116, 116, 116, 116, 126, 126, 126, 126, 138, 138, 138, 138, 266, 266, 266, 266, 330, 330, 330, 330, 363, 363, 363, 363], "q = (1/2, 1/2, 0)": [83, 83, 83, 83, 99, 99, 99, 99, 105, 105, 105, 105, 115, 115, 115, 115, 125, 125, 125, 125, 141, 141, 141, 141, 268, 268, 268, 268, 332, 332, 332, 332, 362, 362, 362, 362]}, "dispersion_cm-1": {"(ζ, 0, 0)": {"ζ = 0": [0, 0, 0, 85, 92, 96, 96, 98, 100, 102, 107, 109, 110, 110, 111, 120, 121, 123, 128, 134, 136, 136, 147, 151, 254, 259, 296, 310, 312, 325, 326, 327, 333, 343, 345, 363], "ζ = 1/4*": [31, 32, 54, 78, 81, 87, 97, 98, 99, 103, 104, 112, 112, 113, 114, 118, 120, 124, 129, 131, 134, 137, 145, 149, 255, 259, 297, 308, 314, 321, 326, 326, 334, 343, 343, 359], "ζ = 1/2": [59, 59, 59, 59, 83, 83, 98, 98, 99, 99, 106, 106, 116, 116, 117, 117, 119, 119, 128, 128, 138, 138, 141, 141, 256, 256, 302, 302, 316, 316, 327, 327, 338, 338, 349, 349]}, "(0, ζ, 0)": {"ζ = 0": [0, 0, 0, 85, 92, 96, 96, 98, 100, 102, 107, 109, 110, 110, 111, 120, 121, 123, 128, 134, 136, 136, 147, 151, 254, 259, 296, 310, 312, 325, 326, 327, 333, 343, 345, 363], "ζ = 1/4*": [49, 56, 73, 78, 84, 98, 98, 101, 102, 106, 106, 106, 110, 113, 114, 117, 120, 125, 125, 127, 137, 139, 140, 144, 255, 260, 288, 291, 320, 325, 327, 341, 348, 353, 354, 363], "ζ = 1/2": [49, 49, 88, 88, 90, 90, 98, 98, 101, 101, 114, 114, 116, 116, 120, 120, 123, 123, 128, 128, 136, 136, 143, 143, 266, 266, 274, 274, 325, 325, 339, 339, 352, 352, 369, 369]}, "(0, 0, ζ)": {"ζ = 0": [0, 0, 0, 85, 92, 96, 96, 98, 100, 102, 107, 109, 110, 110, 111, 120, 121, 123, 128, 134, 136, 136, 147, 151, 254, 259, 296, 310, 312, 325, 326, 327, 333, 343, 345, 363], "ζ = 1/4*": [30, 33, 45, 83, 87, 88, 94, 98, 99, 100, 105, 106, 110, 111, 115, 119, 121, 126, 126, 127, 134, 136, 149, 151, 260, 266, 291, 301, 313, 321, 324, 325, 335, 343, 348, 360], "ζ = 1/2": [58, 58, 64, 64, 83, 83, 94, 94, 97, 97, 103, 103, 111, 111, 115, 115, 124, 124, 128, 128, 133, 133, 151, 151, 278, 278, 281, 281, 315, 315, 324, 324, 339, 339, 354, 354]}}, "density_of_states": {"bin_width_cm-1": 20, "percent_of_modes": [0, 1, 2, 6, 14, 21, 18, 5, 0, 0, 0, 0, 1, 7, 3, 3, 9, 8, 3]}, "mean_frequency_cm-1": 177, "mean_frequency_by_element_cm-1": {"Dy": 116, "Ir": 110, "Si": 306}, "debye_temperature_of_the_mean_frequency_K": 340, "widest_gap_cm-1": 103, "branch_groups": [{"branches": 24, "range_cm-1": [0, 151], "kinetic_energy_percent": {"Ir": 49, "Dy": 48}}, {"branches": 12, "range_cm-1": [254, 370], "kinetic_energy_percent": {"Si": 95}}], "zero_point_energy_meV_per_atom": 33.0, "vibrational_free_energy_meV_per_atom": {"50 K": 32, "100 K": 28, "200 K": 9, "298 K": -22, "600 K": -156, "1000 K": -395}, "vibrational_entropy_J_per_K_mol_atoms": {"50 K": 3.9, "100 K": 12.1, "200 K": 25.0, "298 K": 33.9, "600 K": 50.6, "1000 K": 63.2}, "isochoric_heat_capacity_J_per_K_mol_atoms": {"50 K": 8.2, "100 K": 15.5, "200 K": 21.3, "298 K": 23.1, "600 K": 24.5, "1000 K": 24.8}, "isochoric_specific_heat_at_298_K_J_per_g_K": 0.181, "mean_on_site_force_constant_N_per_m": {"Dy": 149, "Ir": 151, "Si": 161}, "rms_displacement_along_one_axis_at_298_K_Å": {"Dy": 0.07, "Ir": 0.066, "Si": 0.073}, "rms_displacement_along_one_axis_at_0_K_Å": {"Dy": 0.032, "Ir": 0.03, "Si": 0.047}, "rms_displacement_by_axis_at_298_K_Å": {"Dy": {"a": 0.07, "b": 0.071, "c": 0.069}, "Ir": {"a": 0.066, "b": 0.065, "c": 0.069}, "Si": {"a": 0.068, "b": 0.066, "c": 0.083}}}, "ground_state": {"method": "r²SCAN", "program": "our DFT code", "energy_above_hull_meV_per_atom": 0, "magnetic_order_without_4f_moments": "none"}, "notes_on_the_results": {"notes": ["The zone's boundary is listed only where a wave doubles the cell. The softest mode there has 58% of its kinetic energy on Dy and 33% on Ir."]}, "run_times": {"this_property": ["Our DFT code, r²SCAN single point, 70 runs: from 15 s (12 atoms, 512 k-points) to 17 min (48 atoms, 128 k-points) on 16 vCPUs, summing to 4.2 h.", "phonopy, phonon spectrum and thermal properties from given force constants (12 atoms): 2 s on 4 vCPUs (AMD EPYC).", "phonopy, phonon density of states from given force constants (12 atoms): 1 s on 4 vCPUs (AMD EPYC).", "phonopy, phonon dispersion from given force constants (12 atoms): 1 s on 4 vCPUs (AMD EPYC).", "Together these used 67 vCPU-hours."]}}